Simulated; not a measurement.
{"material": "amorphous SiO₂/largely crystalline HfO₂ with an oxide layer of 75% Tm and 25% C", "family": "dipole layers between amorphous silica and largely crystalline hafnia", "design": {"dopant": "Tm", "codopant": "C", "share": 25}, "added_cations_1e14_per_cm2": {"C": 1.81, "Tm": 5.44}, "method": "Learned potentials made this structure. NEP89 quenched the two films, and PET-MAD relaxed them, and then, with every mass set to 25 u, melted the middle of the stack at 5000 K, held it at 3200 K for 4.5 ps, cooled it to 1400 K in 9 ps and then to 100 K, and relaxed it. r²SCAN in our DFT code at 500 eV (PAW, Γ point, dipole correction) then relaxed it for up to 12 steps, towards 0.12 eV/Å. Atoms tagged 0 stayed where the potentials put them, and those tagged 2 moved as one body. The undoped stacks' and crystalline oxides' values were calculated beforehand in our DFT code, with the same PAW files. A threshold shift is the vacuum step of a blank, which is the same stack with a layer of HfO₂, less this stack's. The learned potential is poor for open 4f shells, so it melted Lu in place of Tm, and only the DFT relaxation tells the two apart. There Tm is trivalent, with its 4f electrons held in the core, so their levels are left out of the gap. In trials with C alone, no chain of bonds joined the silica to the hafnia in 12 of 16 cells. The shift of such a cell is that of two separate faces with the oxide between them, and not of a bonded gate stack. About half of the carbon was free CO₂.", "check_against_measurements": "This method missed its check: for six elements, differences between mean shifts were 0.32 V off, where 0.25 was allowed and predicting no change gives 0.44. That supports a large change's direction, and not its size. The other quantities are unchecked. No measured shift was compared for C. No measured shift was compared for Tm.", "limits": "There is no silicon channel, gate metal or fixed charge, and the layer was put at the interface by hand. The potentials have no explicit long-range electrostatics. PET-MAD's energies favour large dipoles more than r²SCAN's do, so it probably exaggerates differences between layers. The slab's free faces can set its gap. The melt's height is fixed by an assumed volume for each oxide, which the added thickness mostly repeats.", "note": "This is one small glass. Its step scatters from glass to glass by 0.6 to 1.2 V, depending on the layer, so only the mean of many is a prediction. A state's shares are as our DFT code divides it among the atoms, and another division would give other shares.", "caution": "Some of these results are doubtful; see the notes after them.", "zero_of_the_shifts": "The blank only adds HfO₂ to HfO₂, which should shift nothing, yet its vacuum step lies 0.26 ± 0.05 V from that of the stack with no layer, for an unknown cause. So the zero of these shifts is unsure by about that much, and those from the blank were mostly more negative than the measured ones.", "threshold_shift_of_all_cells_V": {"mean": -0.318, "standard_error": 0.092, "cells": 124, "mean_from_the_stack_with_no_layer": -0.047}, "r2SCAN": {"vacuum_step_hafnia_less_silica_eV": 0.056, "slab_gap_eV": 3.801, "highest_filled_state_shares": {"Si": 0.0, "O": 0.95, "Hf": 0.05, "Tm": 0.0, "C": 0.0}, "lowest_empty_state_shares": {"Si": 0.2, "O": 0.67, "Hf": 0.04, "Tm": 0.09, "C": 0.01}, "threshold_shift_V": -1.529, "largest_force_left_eV_per_angstrom": 0.197, "dopants": {"C": {"effective_coordination_number": 2.92, "oxygen_bond_angstrom": 1.28, "share_of_its_oxygens_on_Si": 0.0, "share_of_its_oxygens_on_Hf": 0.83}, "Tm": {"effective_coordination_number": 5.43, "oxygen_bond_angstrom": 2.207, "share_of_its_oxygens_on_Si": 0.41, "share_of_its_oxygens_on_Hf": 0.63}}, "Si_O_Si_bridges": 44, "oxygens_on_one_Si": 8, "O_O_bonds": 0}, "structure_from_the_learned_potentials": {"cell_angstrom": [10.5, 10.5, 30.0], "elements": "Si Si O O O O O Si O O Si O O O Si O O O Si O O Si Si O O O O Si O O O O Si O Si O Si O Si O O O O O Si O Si Si Si O O Si Si O O O O O O Si O O O O O Si O Si Si O Si O O O O Hf O Hf Hf Hf O O O O O O Hf Hf Hf O O O Hf Hf Hf O O O O O Hf O O O O Hf Hf O O Hf O Hf O O O Hf Hf O O O Hf Hf O O Hf O Hf Hf O Hf O Hf O O O O O O O O O O O O Tm C O Tm Tm O O O O Tm O O O O O Tm O O C O Tm", "tags": "000111010100000011001001000110110001111011011111100000000101101100010110222122122112112112122112112122221111222212121212121111222122111111112222111111111111111111111", "positions_angstrom": [[7.484, 8.54, 6.455], [7.099, 0.85, 6.444], [1.597, 6.34, 6.113], [2.457, 1.536, 10.675], [6.246, 0.959, 14.857], [8.431, 7.633, 10.368], [4.735, 9.194, 9.122], [2.797, 9.064, 12.144], [6.748, 2.186, 5.578], [6.136, 1.3, 12.237], [2.865, 2.581, 6.58], [6.34, 3.605, 7.688], [8.898, 7.745, 6.502], [1.711, 3.65, 6.144], [1.023, 4.974, 6.755], [5.766, 0.5, 7.344], [2.006, 7.633, 12.646], [5.22, 4.311, 12.371], [5.43, 6.338, 6.219], [4.28, 2.982, 5.94], [4.99, 2.337, 10.098], [6.027, 9.98, 8.594], [9.657, 0.68, 8.274], [10.362, 3.968, 10.535], [5.428, 6.012, 7.834], [2.886, 7.628, 8.07], [1.308, 4.886, 8.357], [2.211, 3.286, 14.38], [1.379, 5.932, 10.966], [9.919, 5.189, 6.563], [6.675, 0.32, 9.817], [7.324, 6.013, 12.16], [6.574, 5.019, 8.471], [10.076, 2.051, 9.068], [5.82, 3.424, 6.147], [7.932, 2.461, 10.654], [6.422, 1.654, 10.701], [1.725, 2.276, 13.195], [0.679, 7.214, 11.773], [6.456, 7.503, 5.789], [10.365, 1.545, 11.581], [4.725, 6.558, 11.442], [7.07, 8.876, 8.004], [0.372, 8.335, 10.671], [5.938, 5.5, 11.487], [6.371, 4.875, 10.039], [8.256, 7.345, 11.998], [1.444, 1.276, 11.961], [9.714, 8.219, 9.56], [3.097, 2.569, 8.18], [2.08, 8.963, 5.984], [1.762, 10.338, 6.814], [2.645, 7.499, 6.465], [8.332, 1.097, 7.464], [2.472, 10.2, 8.258], [7.482, 9.965, 5.644], [10.321, 6.966, 8.514], [2.807, 8.824, 10.542], [4.007, 6.961, 5.776], [1.217, 4.655, 9.938], [1.712, 10.261, 12.427], [2.395, 1.121, 6.06], [9.479, 9.772, 9.115], [2.723, 4.001, 10.38], [0.201, 0.15, 7.144], [9.241, 6.435, 7.392], [7.943, 5.784, 8.084], [9.575, 2.512, 10.534], [3.154, 8.936, 8.992], [9.792, 6.88, 12.509], [3.396, 2.538, 9.79], [5.884, 4.93, 5.491], [5.616, 4.174, 22.492], [5.618, 7.675, 22.486], [8.143, 0.681, 22.686], [0.384, 7.959, 20.335], [8.14, 7.679, 22.683], [4.359, 0.674, 24.07], [5.623, 0.556, 20.379], [9.609, 4.177, 24.081], [2.889, 7.671, 22.676], [1.765, 4.819, 13.939], [3.87, 1.129, 19.651], [0.368, 0.687, 22.488], [9.107, 7.354, 19.403], [1.422, 6.264, 20.557], [4.36, 4.172, 24.075], [5.562, 4.121, 17.124], [2.904, 9.613, 19.142], [5.649, 2.426, 24.449], [1.377, 3.202, 15.796], [0.365, 4.175, 22.498], [9.609, 7.678, 24.07], [7.895, 9.055, 19.014], [8.14, 5.707, 18.936], [3.21, 2.42, 24.504], [6.848, 3.966, 15.251], [4.53, 5.662, 16.745], [0.401, 9.429, 24.432], [1.789, 5.996, 16.971], [1.777, 9.425, 22.965], [0.367, 7.673, 22.488], [2.893, 0.678, 22.679], [3.21, 9.422, 24.49], [1.731, 3.648, 18.982], [10.299, 3.459, 18.943], [5.634, 4.232, 20.385], [6.475, 7.537, 18.625], [8.459, 5.933, 24.503], [9.612, 0.679, 24.073], [5.62, 0.685, 22.49], [1.773, 2.425, 22.978], [7.452, 5.558, 16.608], [5.649, 9.426, 24.437], [4.164, 9.902, 17.441], [7.025, 5.927, 22.975], [10.395, 10.372, 18.192], [8.141, 4.178, 22.695], [6.625, 0.21, 18.572], [3.211, 5.928, 24.501], [5.278, 7.56, 20.362], [7.028, 9.429, 22.973], [9.129, 4.506, 20.073], [6.889, 9.33, 20.818], [5.774, 0.281, 16.712], [6.429, 2.401, 20.824], [4.358, 7.672, 24.065], [1.773, 5.922, 22.977], [8.462, 9.428, 24.501], [0.337, 4.984, 15.777], [0.4, 5.929, 24.449], [7.025, 2.429, 22.98], [4.304, 5.8, 20.624], [1.123, 8.601, 18.537], [4.316, 3.924, 18.828], [1.748, 9.363, 20.867], [6.869, 5.901, 20.703], [3.729, 7.636, 18.861], [1.791, 0.571, 18.108], [9.83, 4.788, 17.529], [8.461, 2.427, 24.509], [5.649, 5.926, 24.442], [0.401, 2.424, 24.452], [2.89, 4.174, 22.692], [4.712, 7.759, 16.9], [7.772, 4.822, 15.62], [6.801, 4.175, 18.669], [5.7, 2.706, 13.818], [3.068, 2.222, 18.078], [7.639, 8.574, 12.774], [8.82, 9.564, 17.325], [4.416, 9.367, 20.55], [3.792, 3.15, 14.482], [3.221, 5.407, 12.271], [5.908, 9.019, 15.653], [4.926, 2.204, 16.879], [2.658, 7.855, 16.006], [8.89, 4.849, 15.013], [9.73, 1.744, 18.324], [2.79, 5.625, 19.084], [4.169, 9.272, 12.882], [9.605, 9.78, 19.901], [1.744, 7.039, 16.133], [0.666, 7.007, 15.413], [6.087, 9.714, 13.591]]}, "structure_after_r2SCAN": {"cell_angstrom": [10.5, 10.5, 30.0], "elements": "Si Si O O O O O Si O O Si O O O Si O O O Si O O Si Si O O O O Si O O O O Si O Si O Si O Si O O O O O Si O Si Si Si O O Si Si O O O O O O Si O O O O O Si O Si Si O Si O O O O Hf O Hf Hf Hf O O O O O O Hf Hf Hf O O O Hf Hf Hf O O O O O Hf O O O O Hf Hf O O Hf O Hf O O O Hf Hf O O O Hf Hf O O Hf O Hf Hf O Hf O Hf O O O O O O O O O O O O Tm C O Tm Tm O O O O Tm O O O O O Tm O O C O Tm", "tags": "000111010100000011001001000110110001111011011111100000000101101100010110222122122112112112122112112122221111222212121212121111222122111111112222111111111111111111111", "positions_angstrom": [[7.484, 8.54, 6.455], [7.099, 0.85, 6.444], [1.597, 6.34, 6.113], [2.449, 1.541, 10.703], [6.468, 1.093, 14.652], [8.464, 7.647, 10.332], [4.735, 9.194, 9.122], [2.833, 9.06, 12.14], [6.748, 2.186, 5.578], [6.07, 1.368, 12.167], [2.865, 2.581, 6.58], [6.34, 3.605, 7.688], [8.898, 7.745, 6.502], [1.711, 3.65, 6.144], [1.023, 4.974, 6.755], [5.766, 0.5, 7.344], [2.068, 7.63, 12.642], [5.418, 4.34, 12.32], [5.43, 6.338, 6.219], [4.28, 2.982, 5.94], [4.98, 2.375, 10.037], [6.027, 9.98, 8.594], [9.657, 0.68, 8.274], [10.385, 3.965, 10.536], [5.428, 6.012, 7.834], [2.886, 7.628, 8.07], [1.308, 4.886, 8.357], [1.983, 3.397, 14.164], [1.437, 5.933, 10.956], [9.919, 5.189, 6.563], [6.667, 0.347, 9.801], [7.347, 6.154, 12.168], [6.574, 5.019, 8.471], [10.076, 2.051, 9.068], [5.82, 3.424, 6.147], [7.926, 2.493, 10.613], [6.409, 1.71, 10.649], [1.541, 2.147, 13.258], [0.749, 7.204, 11.761], [6.456, 7.503, 5.789], [10.322, 1.5, 11.536], [4.733, 6.536, 11.405], [7.07, 8.876, 8.004], [0.423, 8.324, 10.65], [6.016, 5.57, 11.465], [6.446, 4.914, 10.034], [8.347, 7.415, 11.968], [1.387, 1.22, 11.946], [9.755, 8.226, 9.555], [3.097, 2.569, 8.18], [2.08, 8.963, 5.984], [1.762, 10.338, 6.814], [2.645, 7.499, 6.465], [8.332, 1.097, 7.464], [2.472, 10.2, 8.258], [7.482, 9.965, 5.644], [10.321, 6.966, 8.514], [2.824, 8.819, 10.536], [4.007, 6.961, 5.776], [1.241, 4.667, 9.949], [1.697, 10.218, 12.4], [2.395, 1.121, 6.06], [9.499, 9.778, 9.113], [2.733, 3.989, 10.376], [0.201, 0.15, 7.144], [9.241, 6.435, 7.392], [7.943, 5.784, 8.084], [9.569, 2.527, 10.524], [3.154, 8.936, 8.992], [9.847, 6.887, 12.471], [3.38, 2.539, 9.792], [5.884, 4.93, 5.491], [5.514, 4.401, 22.078], [5.516, 7.902, 22.071], [8.041, 0.908, 22.272], [0.262, 8.202, 19.942], [8.039, 7.906, 22.269], [4.257, 0.901, 23.655], [5.521, 0.792, 19.982], [9.507, 4.404, 23.667], [2.787, 7.898, 22.262], [1.333, 4.835, 13.719], [3.854, 1.393, 19.122], [0.267, 0.914, 22.074], [9.04, 7.589, 18.914], [1.266, 6.471, 20.195], [4.259, 4.4, 23.661], [5.498, 4.401, 16.71], [2.808, 9.849, 18.715], [5.547, 2.654, 24.035], [1.5, 3.359, 15.72], [0.263, 4.402, 22.084], [9.507, 7.905, 23.656], [7.81, 9.263, 18.612], [8.067, 5.919, 18.57], [3.108, 2.647, 24.09], [6.896, 4.078, 14.957], [4.597, 5.901, 15.99], [0.299, 9.656, 24.018], [1.836, 6.188, 16.669], [1.676, 9.652, 22.551], [0.265, 7.9, 22.073], [2.791, 0.905, 22.265], [3.108, 9.65, 24.076], [1.687, 3.845, 18.771], [10.247, 3.717, 18.919], [5.538, 4.469, 19.974], [6.362, 7.76, 18.211], [8.358, 6.16, 24.089], [9.511, 0.906, 23.659], [5.518, 0.912, 22.076], [1.672, 2.652, 22.564], [7.459, 5.755, 16.238], [5.547, 9.653, 24.023], [4.057, 10.117, 17.003], [6.923, 6.154, 22.56], [10.3, 10.674, 17.917], [8.039, 4.405, 22.281], [6.559, 0.465, 18.208], [3.109, 6.154, 24.087], [5.176, 7.801, 19.973], [6.926, 9.656, 22.559], [8.988, 4.846, 19.844], [6.774, 9.53, 20.393], [5.71, 0.506, 16.402], [6.322, 2.639, 20.41], [4.256, 7.899, 23.65], [1.671, 6.149, 22.563], [8.36, 9.655, 24.087], [0.293, 5.149, 15.611], [0.298, 6.156, 24.035], [6.923, 2.656, 22.566], [4.207, 6.025, 20.254], [1.015, 8.851, 18.154], [4.227, 4.23, 18.317], [1.647, 9.603, 20.447], [6.746, 6.145, 20.295], [3.635, 7.844, 18.462], [1.698, 0.822, 17.704], [9.802, 4.923, 17.35], [8.36, 2.654, 24.094], [5.547, 6.153, 24.027], [0.299, 2.651, 24.038], [2.788, 4.401, 22.278], [4.661, 7.967, 16.529], [7.795, 4.958, 15.304], [6.72, 4.41, 18.286], [5.559, 2.772, 13.792], [2.912, 2.517, 17.589], [7.83, 8.714, 12.695], [8.758, 9.918, 16.986], [4.303, 9.613, 20.13], [3.538, 3.598, 13.817], [3.326, 5.33, 12.366], [5.967, 9.227, 15.438], [4.802, 2.526, 16.18], [2.563, 8.076, 15.655], [8.932, 4.945, 14.742], [9.654, 2.027, 18.288], [2.667, 5.855, 18.794], [4.217, 9.348, 12.831], [9.476, 9.97, 19.578], [1.678, 7.246, 15.851], [0.537, 7.182, 15.237], [6.224, 9.856, 13.391]]}, "notes_on_the_results": {"known_limit": "Where our DFT code holds a lanthanide's 4f shell in the core, it uses pslibrary's PAW files with an added f projector. That projector was set by agreement with VASP, so a repeat in VASP isn't wholly independent. "}, "run_times": ["melt and quench of 2 cells with the learned potential PET-MAD, 64 runs (165 atoms): 2,733 to 6,020 s each on 4 vCPUs (AMD EPYC).", "r²SCAN relaxation in our DFT code, 126 runs (165 atoms): 150 to 1,183 s each on 16 vCPUs (AMD EPYC, Intel Xeon).", "HSE06 single point in our DFT code, 4 runs (165 atoms): 540 to 1,807 s each on 16 vCPUs (AMD EPYC, Intel Xeon)."]}